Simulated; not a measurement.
{"formula": "CaMg14MnO16", "space_group": "Pmmm", "property": "magnetic ground state among collinear orders", "method": {"name": "r²SCAN+U (U = 1.7 eV on Mn)", "program": "dft", "known_error": "On oxides and halides with a U in our tests, it told rightly whether a magnet has a net moment or is an antiferromagnet in 158 of 184, missed measured ordered moments by 0.3 μB on average, and gave an order to 10 of 11 that really have none. Its competing phases and elements may have used any of our builds. Put on one zero, their energies agreed within 0.13 meV per atom in nine of ten, but about one magnetic run in fifty ended in another state."}, "notes": ["The moments are spins alone, and a site's is that within a sphere whose radius is about 0.4 of its atom's shortest bond.", "A label such as O6 counts that element's sites, in the structure's order.", "In our tests on oxides of divalent Mn or Ni, the gap in r²SCAN with a U was mostly too narrow, by up to 1.8 eV."], "caution": "Some of these results are doubtful; see the notes after them.", "values": {"magnetic_order": "antiferromagnetic", "kind_of_order_is_decided_in_this_method": true, "net_moment_μB_per_formula_unit": 0.0, "site_moments_μB": {"Mn": [4.1, -4.1], "O6": [0.04, -0.04], "O7": [0.04, -0.04]}, "list_of_orders": [{"order": "the ground state's order (spins opposed in all of the Mn–Mn pairs at 4.29 Å and half at 8.53 Å)", "energy_meV_per_magnetic_atom": -29}, {"order": "spins opposed in all of the Mn–Mn pairs at 4.29 Å and all at 8.53 Å", "energy_meV_per_magnetic_atom": -29}, {"order": "spins opposed in all of the Mn–Mn pairs at 4.29 Å and none at 8.53 Å", "energy_meV_per_magnetic_atom": -29}, {"order": "spins opposed in none of the Mn–Mn pairs at 4.29 Å and all at 8.53 Å", "energy_meV_per_magnetic_atom": -0.3}, {"order": "parallel spins", "energy_meV_per_magnetic_atom": 0}]}, "structure": {"cell": {"a": 4.288, "b": 8.53, "c": 8.538}, "sites": [["Ca", "1a", 0, 0, 0], ["Mg", "1e", 0, 0.5, 0], ["Mg", "1g", 0, 0.5, 0.5], ["Mg", "2o", 0.5, 0.2559, 0], ["Mg", "2p", 0.5, 0.2528, 0.5], ["Mg", "2s", 0.5, 0, 0.2541], ["Mg", "2t", 0.5, 0.5, 0.2506], ["Mg", "4u", 0, 0.2547, 0.2525], ["Mn", "1c", 0, 0, 0.5], ["O", "1b", 0.5, 0, 0], ["O", "1d", 0.5, 0, 0.5], ["O", "1f", 0.5, 0.5, 0], ["O", "1h", 0.5, 0.5, 0.5], ["O", "2m", 0, 0.2641, 0], ["O", "2n", 0, 0.2604, 0.5], ["O", "2q", 0, 0, 0.2575], ["O", "2r", 0, 0.5, 0.2512], ["O", "4v", 0.5, 0.2498, 0.2504]], "relaxed_in": "r²SCAN+U (U = 1.7 eV on Mn)", "starting_structure": "a calculated one from the Materials Project"}, "ground_state": {"method": "r²SCAN+U", "program": "dft", "energy_above_hull_meV_per_atom": 47}, "notes_on_the_results": {"notes": ["By their coarse meshes of k-points, the list's energies can be several meV off.", "Spins are opposed in all of the Mn–Mn pairs at 4.29 Å. The spins form alternating (101) layers, 3.8 Å apart. The pairs that O bridges at over 140° are Mn–O–Mn at 4.29 Å (180°), all opposed.", "This is the lowest state found from eight collinear starts. The list's distances and energies, per Mn, are from rougher runs with fewer k-points, on the structure relaxed from parallel spins. With the full k-points, and relaxed only where that promised a gain, this state lies 29 meV per Mn below parallel spins. Relaxing this order promised next to no gain, so its structure is the one to which the parallel start relaxed. The list leaves out further states, from −0.2 up."]}}